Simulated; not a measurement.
{"formula": "Sm3OsO7", "space_group": "Cmcm", "property": "dielectric response", "method": {"name": "r²SCAN finite displacements for the vibrations and the Born charges, by forces and Berry phases, and PBEsol+U (U = 2.5 eV on Os) perturbation theory for the electronic permittivity, at 0 K, in its magnetic order and averaged over that order's domains", "program": "our DFT code", "known_error": "In our tests on magnetic insulators, nearly all with a U, PBEsol's electronic permittivity on its own structures was typically 17% above the measured one (17 crystals, whose mean errors ran from 5 to 40%), and in CrN, where it stood in as it does here, both permittivities were about 35% above those of one measured film, but no tested crystal had 4f in the core or had a moment on a 4d or 5d metal."}, "notes": ["The indices and the reflectance, at normal incidence, hold well below the gap and above the vibrations, and the polarisability is by Clausius and Mossotti's relation. A single permittivity is a mean over directions, and the single index and the reflectance follow from the mean electronic permittivity. The principal indices are listed lowest first, and the birefringence is their spread.", "Tensors have x along a and y in the plane of a and b, and a Born tensor is that of the atom at its site's listed position, with a row for each direction of the field. An element's sites are numbered in the structure's order.", "The listed frequencies are harmonic, at Γ and transverse, with each degenerate set given once, and a negative one is imaginary. Stability away from Γ wasn't calculated.", "The values leave out spin–orbit coupling.", "The remaining notes are on the crystal's structure and ground state.", "Sm is calculated as trivalent, with its 4f electrons held in the core, so their moment and levels are left out. Its PAW file is pslibrary's, regenerated with an added f projector that was set by agreement with VASP.", "Sm's empty 4f level may really lie below the conduction band, and narrow the gap.", "With spin–orbit coupling a gap in r²SCAN is usually too narrow, so it needn't be nearer the real one than the gap without.", "The ground state's values with spin–orbit coupling are our DFT code's without it, plus the changes that VASP finds in r²SCAN, since our DFT code can't add it with our PAW files that hold 4f electrons in the core.", "The magnetic orders were compared without spin–orbit coupling, which is strong on Os, and can change which is lowest.", "r²SCAN can choose the wrong magnetic order, or give one to a crystal that really has none."], "caution": "Some of these results are doubtful; see the notes after them.", "values": {"static_permittivity": null, "electronic_permittivity": 5.96, "ionic_permittivity": null, "refractive_index": 2.44, "principal_refractive_indices": [2.385, 2.398, 2.539], "birefringence": 0.155, "reflectance_below_the_gap": 0.175, "electronic_polarisability_Å3_per_formula_unit": 22.1, "static_permittivity_tensor": null, "electronic_permittivity_tensor": [[5.69, 0, 0], [0, 5.75, 0], [0, 0, 6.45]], "born_charges_e": [{"site": "Sm1", "mean": 4.14, "tensor": [[3.49, 0, 0], [0, 4.36, 0], [0, 0.28, 4.56]]}, {"site": "Sm2", "mean": 4.25, "tensor": [[4.89, 0.12, 0], [-0.3, 3.97, 0], [0, 0, 3.88]]}, {"site": "Os", "mean": 6.19, "tensor": [[5.55, 0, 0], [0, 6.33, 0.07], [0, -1.17, 6.7]]}, {"site": "O1", "mean": -2.81, "tensor": [[-1.52, 0, 0], [0, -1.38, 0], [0, 0, -5.54]]}, {"site": "O2", "mean": -2.84, "tensor": [[-2.89, -0.1, 0], [0.16, -3.06, 0], [0, 0, -2.58]]}, {"site": "O3", "mean": -2.58, "tensor": [[-2.88, 1.22, -0.17], [1.21, -2.78, 0.12], [-0.37, 0.21, -2.08]]}], "infrared_active_frequencies_cm-1": [-39, -32, 85, 106, 117, 125, 133, 135, 167, 191, 195, 226, 270, 292, 297, 316, 323, 353, 368, 374, 380, 433, 446, 489, 499, 514, 572, 577, 647], "permittivity_that_each_adds": null, "other_optical_frequencies_cm-1": [83, 93, 101, 116, 126, 132, 140, 155, 173, 175, 193, 224, 243, 246, 309, 334, 341, 353, 358, 361, 379, 390, 394, 415, 466, 468, 512, 514, 546, 605, 653, 659, 713, 822], "highest_polar_longitudinal_frequency_cm-1": 727}, "structure": {"cell": {"a": 10.755, "b": 7.398, "c": 7.473}, "sites": [["Sm", "4a", 0, 0, 0], ["Sm", "8g", 0.2252, 0.3, 0.25], ["Os", "4b", 0, 0.5, 0], ["O", "4c", 0, 0.424, 0.25], ["O", "8g", 0.1321, 0.0251, 0.25], ["O", "16h", 0.126, 0.3114, 0.5367]], "relaxed_in": "r²SCAN", "starting_structure": "a measured one from the Crystallography Open Database"}, "ground_state": {"method": "r²SCAN", "program": "our DFT code", "energy_above_hull_meV_per_atom": 5, "magnetic_order_without_4f_moments": "antiferromagnetic"}, "notes_on_the_results": {"notes": ["Perturbation theory here doesn't take r²SCAN with spin, so the electronic permittivity is PBEsol+U's, on the same structure. HSE06 gave no electronic permittivity. One of its runs stopped before its end. So PBEsol stood in for HSE06, with a U of 2.5 eV on Os. In our tests PBEsol+U's value was 8 to 34% above HSE06's in seven magnets, and 81% in one with a narrow gap, so it doesn't compare well with another crystal's in HSE06.", "The static permittivity is too unsure to count as a result. A vibration at Γ is imaginary, at 39i cm⁻¹, so in r²SCAN the crystal would distort, unless zero-point motion or heat holds it. The ions' response holds only at a minimum. Moving the atoms along the vibration at 39i cm⁻¹ would lower the space group to Cmc2_1. From the electrons and the real vibrations alone, the static permittivity would be 20.4 along a, 23.8 along b and 19.7 along c, with a mean of 21.3. That leaves out a polar vibration that came out imaginary or at zero, so a real crystal's value may be far higher for a field along that vibration's dipole.", "The lowest optical vibration's kinetic energy is 95% Sm, and the highest one's 100% O.", "By site, the lowest vibration's kinetic energy is 95% Sm1.", "With so narrow a gap the electronic permittivity can be far off.", "The structure's symmetry forbids piezoelectricity.", "A comparison in PBEsol, with a U of 2.5 eV on Os, on the crystal relaxed again, gave no result. One of its runs stopped before its end. That relaxation, and any run in PBEsol with phonons or Berry phases, count in this record's times, but not in its values.", "The remaining notes are on the crystal's structure and ground state.", "The crystal lies 5 meV per atom above another structure of this formula, in space group Pna2_1.", "The ground state's band edges weren't searched for again with spin–orbit coupling, so its gap with that may be too wide.", "Without a U, the gap in r²SCAN of a compound with moments on an open d shell can be several times too narrow."]}, "run_times": {"this_property": ["Our DFT code, r²SCAN finite-difference Γ-point phonons with their ground state, 2 runs (44 atoms, spin-polarised): 93 min (48 k-points) and 5.4 h (168 k-points) on 16 vCPUs (AMD EPYC).", "Our DFT code, r²SCAN single point with Berry-phase polarisation, 39 runs (44 atoms, 90 k-points, spin-polarised): 71 s to 4.5 min each on 16 vCPUs, summing to 1.7 h.", "Our DFT code, HSE06 single point (44 atoms, 18 k-points, spin-polarised): 19 min on 16 vCPUs (Intel Xeon).", "Our DFT code, HSE06 DFPT permittivity and Born charges with their ground state, unfinished (44 atoms, 18 k-points, spin-polarised): 10 h on 32 vCPUs (AMD EPYC).", "Our DFT code, PBEsol+U single point, 3 runs (44 atoms, spin-polarised): from 24 s (16 k-points) to 94 s (75 k-points) on 16 vCPUs, summing to 2.5 min.", "Our DFT code, PBEsol+U single point with band energies, 4 runs (44 atoms, 75 k-points, spin-polarised): from 52 s (bands at 26 k-points) to 1.7 min (bands at 55 k-points) on 16 vCPUs, summing to 4.9 min.", "Our DFT code, PBEsol+U DFPT permittivity and Born charges with their ground state (44 atoms, 48 k-points, 288-point k-mesh for the field's response in a reduced basis, spin-polarised): 22 min on 32 vCPUs (Intel Xeon).", "Our DFT code, PBEsol+U relaxation (44 atoms, 16 k-points, spin-polarised, 7 steps): 1.8 min on 16 vCPUs (AMD EPYC).", "Our DFT code, PBEsol+U DFPT Γ-point phonons, permittivity and Born charges with their ground state, unfinished (44 atoms, 48 k-points, spin-polarised): 96 min on 32 vCPUs (AMD EPYC).", "Together these used 530 vCPU-hours."]}}